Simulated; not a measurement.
{"formula": "CdSO4", "space_group": "Pmn2_1", "property": "relaxed structure and ground state", "method": {"name": "vdW-DF2", "program": "VASP 6.6.1", "in_general": "The crystal is relaxed with density functional theory in VASP, a plane-wave PAW code, using vdW-DF2, a nonlocal van der Waals functional, with spin. DFT starts from a learned potential's guess (PET-MAD or PET-OMat) where that lies near the starting structure, and from the starting structure too where the guess goes far. A few collinear magnetic orders are tried wherever a moment survives, and the relaxation keeps the starting symmetry unless such an order lowers it. All this is at 0 K, for perfectly ordered crystals, without zero-point energy, spin–orbit coupling or a Hubbard U. VASP gives the energies, forces and stresses, and our own optimiser moves the atoms and the cell, with the stress corrected for the finite cutoff.", "caveats": ["This is the usual orthorhombic CdSO₄. We have no sound structure of the trigonal form that has also been reported."]}, "values": {"volume_Å3_per_atom": 13.21, "density_g_per_cm3": 4.37, "formation_energy_eV_per_atom": -1.355, "band_gap_eV": 2.69, "least_direct_gap_eV": 2.95, "magnetic_order": "none"}, "structure": {"cell": {"a": 6.702, "b": 4.842, "c": 4.884}, "sites": [["Cd", "2a", 0, 0.1398, 0], ["S", "2a", 0, 0.6664, 0.475], ["O", "2a", 0, 0.3623, 0.4172], ["O", "2a", 0, 0.7025, 0.7808], ["O", "4b", 0.1791, 0.806, 0.3438]], "relaxed_in": "vdW-DF2", "starting_structure": "a measured one from the Crystallography Open Database", "before_relaxation": {"space_group": "Pmn2_1", "cell": {"a": 6.558, "b": 4.698, "c": 4.719}, "sites": [["Cd", "2a", 0, 0.1416, 0], ["S", "2a", 0, 0.6657, 0.4806], ["O", "2a", 0, 0.36, 0.4203], ["O", "2a", 0, 0.7009, 0.7921], ["O", "4b", 0.1798, 0.8052, 0.3513]]}}, "measured": ["Measured at an unlisted temperature: a = 6.558 Å, b = 4.698 Å and c = 4.719 Å (Zeitschrift für Kristallographie 153, 121, 1980; COD 8103529). The relaxed volume is 9.0% larger. In the measured cell, the relaxed fractional coordinates put every atom within 0.03 Å of its measured place."], "notes_on_the_results": {"notes": ["Relaxed CdSO₄: space group Pmn2_1, 12 atoms in the primitive cell, 13.21 Å³ per atom, 4.37 g/cm³", "Neighbours: Cd has 7 O at 2.30 to 2.93 Å [1 more O at 3.04 Å]. S has 4 O (2 at 1.50 and 2 at 1.52 Å). O1 has 1 S at 1.50 Å and 1 Cd at 2.30 Å (S–O–Cd 129°). O2 has 1 S at 1.50 Å and 2 Cd at 2.37 and 2.93 Å. O3 has 1 S at 1.52 Å and 2 Cd at 2.30 and 2.62 Å. The shortest Cd–S distance is 3.26 Å.", "Formation energy: −1.355 eV per atom, from hcp Cd (space group P6_3/mmc), orthorhombic S₈ (space group Fddd) and O₂ molecules.", "Magnetism: no moments survive from a start with parallel spins.", "Band gap (vdW-DF2): 2.69 eV, indirect, from the zone-boundary point k = (0, 0.5, 0) to Γ. The least direct gap is 2.95 eV, at Γ. Here k is in the reciprocal axes of the conventional cell."]}, "run_times": {"this_calculation": ["VASP, vdW-DF2 single point, 2 runs (12 atoms): 50 s (36 k-points, spin-polarised, light settings) and 64 s (108 k-points) on 16 vCPUs.", "The learned potential PET-OMat, finite-difference Hessian to precondition DFT's relaxation (12 atoms): 8 s on 4 vCPUs (Intel Xeon).", "VASP, vdW-DF2 relaxation (12 atoms, 36 k-points, 5 steps): 2.1 min on 16 vCPUs (Intel Xeon).", "VASP, vdW-DF2 single point with band energies (12 atoms, 72 k-points, bands at 131 k-points): 1.8 min on 16 vCPUs (Intel Xeon).", "Together these used 93 vCPU-minutes."]}}